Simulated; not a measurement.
{"material": "amorphous Si₀.₇Al₀.₃O₁.₁₃N₀.₄₈ on GaN", "family": "amorphous insulators on GaN and silicon carbide", "design": {"channel": "GaN", "host": "Si", "guest": "Al", "share": 0.3, "nitrogen": 0.3}, "what": "one periodic stack of amorphous Si₀.₇Al₀.₃O₁.₁₃N₀.₄₈ and GaN(0001), with two interfaces", "formula": "Al15Ga120H18N147O61Si35", "method": "Quenched from the melt with the learned potential PET-MAD, and partly relaxed in r²SCAN with the channel's inner planes held. The barriers use this stack's line-up, HSE06 edges for the channel, and dielectric-dependent PBE0 edges for the vibrating glass. The channel is two mirrored halves, whose backs are capped with hydrogen and face each other across a gap.", "check_against_measurements": {"summary": "Barriers for holes were compared with 18 photoemission values from three groups, mostly of simple oxides on GaN. A change of insulator within one group's values was 0.63 eV off, against 1.03 eV for predicting no change, but among the metal oxides alone it was hardly better than predicting no change. Barriers for electrons failed the same check (1.6 eV off, no better than no change), and oxynitrides, the interface's own dipole and the other properties are unchecked.", "properties": {"barrier for holes": {"bar": "missed, with an error in a change of 0.63 eV, where 0.5 was allowed and predicting no change gives 1.03", "least_change_taken_as_resolved": "0.65 eV"}}, "failed": {"barrier for electrons": "an error in a change of 1.63 eV, against a bar of 0.50 and 1.60 for predicting no change"}}, "known_limit": "Against 12 measured cases on GaN and SiC, ten of this method's conduction edges were within about 0.8 eV, as often high as low. MgO's was about 3 eV too low, and that of an oxide of Al and Ti 1.5 eV too high. So a change in the barrier for electrons between insulators was no better than predicting none.", "caveats": ["By our own rule, a cell is partly crystallised if its cations' strongest Bragg peak is over half a perfect crystal's. Glassy ones have 0.15 to 0.4 of it, and some lie between.", "The hybrid's gaps of these glasses can miss those of real films by about 2 eV either way. Silica's is 9.9 eV against a measured 8.9 (Afanas'ev and Stesmans, 2000), and MgO's barriers on GaN are 2.3 eV for holes and 0.1 for electrons, against a measured 1.2 and 2.8 (Supardan and colleagues, 2019)."], "against_photoemission": "This very pair wasn't compared. In the check's SiO₂ on GaN, the barrier for holes is within 0.1 eV of the median of 2 series of measurements (whose values span 1.2 eV). Nitrogen moves the valence edge, and this design may miss by another amount.", "quench_ps": 13.8, "partly_crystallised": false, "strongest_bragg_peak_of_the_cations": 0.223, "barriers_ev": {"electrons": 2.014, "holes": 1.433}, "r2scan_gap_at_one_k_point_ev": 1.589, "largest_force_left_ev_angstrom": 0.103, "structure_from_learned_potential": {"lattice_angstrom": [[9.567, 5.524, 0.0], [-9.567, 5.524, 0.0], [0.0, 0.0, 47.484]], "sites_fractional": [["Ga", 0.9928, 0.4901, 0.5906], ["Ga", 0.1627, 0.8323, 0.5914], ["Ga", 0.9957, 0.997, 0.5903], ["Ga", 0.1672, 0.335, 0.5939], ["Ga", 0.3195, 0.6578, 0.5937], ["Ga", 0.3313, 0.1655, 0.5848], ["Ga", 0.5002, 0.5051, 0.5896], ["Ga", 0.6625, 0.8283, 0.5899], ["Ga", 0.5004, 0.9993, 0.5836], ["Ga", 0.6683, 0.3346, 0.5913], ["Ga", 0.8329, 0.6651, 0.5913], ["Ga", 0.8269, 0.1556, 0.5924], ["N", 0.1573, 0.6632, 0.578], ["N", 0.3326, 0.9987, 0.5765], ["N", 0.1657, 0.1674, 0.5779], ["N", 0.3302, 0.5006, 0.5767], ["N", 0.491, 0.8271, 0.578], ["N", 0.5001, 0.3323, 0.578], ["N", 0.6688, 0.6673, 0.5755], ["N", 0.828, 0.9953, 0.5766], ["N", 0.6655, 0.1667, 0.5764], ["N", 0.8328, 0.4989, 0.5771], ["N", 0.9989, 0.8331, 0.5771], ["N", 0.9951, 0.3238, 0.5781], ["Ga", 0.1656, 0.6657, 0.5367], ["Ga", 0.3318, 0.9986, 0.5345], ["Ga", 0.1648, 0.1677, 0.536], ["Ga", 0.3324, 0.5001, 0.5365], ["Ga", 0.4986, 0.8298, 0.5359], ["Ga", 0.502, 0.3351, 0.5358], ["Ga", 0.6676, 0.667, 0.5356], ["Ga", 0.8324, 0.9998, 0.5361], ["Ga", 0.669, 0.1686, 0.5354], ["Ga", 0.8342, 0.5008, 0.5362], ["Ga", 0.9991, 0.8328, 0.5363], ["Ga", 0.9999, 0.3319, 0.537], ["N", 0.0, 0.5, 0.5227], ["N", 0.1667, 0.8333, 0.5227], ["N", 0.0, 0.0, 0.5227], ["N", 0.1667, 0.3333, 0.5227], ["N", 0.3333, 0.6667, 0.5227], ["N", 0.3333, 0.1667, 0.5227], ["N", 0.5, 0.5, 0.5227], ["N", 0.6667, 0.8333, 0.5227], ["N", 0.5, 0.0, 0.5227], ["N", 0.6667, 0.3333, 0.5227], ["N", 0.8333, 0.6667, 0.5227], ["N", 0.8333, 0.1667, 0.5227], ["Ga", 0.0, 0.5, 0.4815], ["Ga", 0.1667, 0.8333, 0.4815], ["Ga", 0.0, 0.0, 0.4815], ["Ga", 0.1667, 0.3333, 0.4815], ["Ga", 0.3333, 0.6667, 0.4815], ["Ga", 0.3333, 0.1667, 0.4815], ["Ga", 0.5, 0.5, 0.4815], ["Ga", 0.6667, 0.8333, 0.4815], ["Ga", 0.5, 0.0, 0.4815], ["Ga", 0.6667, 0.3333, 0.4815], ["Ga", 0.8333, 0.6667, 0.4815], ["Ga", 0.8333, 0.1667, 0.4815], ["N", 0.1667, 0.6667, 0.468], ["N", 0.3333, 1.0, 0.468], ["N", 0.1667, 0.1667, 0.468], ["N", 0.3333, 0.5, 0.468], ["N", 0.5, 0.8333, 0.468], ["N", 0.5, 0.3333, 0.468], ["N", 0.6667, 0.6667, 0.468], ["N", 0.8333, 1.0, 0.468], ["N", 0.6667, 0.1667, 0.468], ["N", 0.8333, 0.5, 0.468], ["N", 0.0, 0.8333, 0.468], ["N", 1.0, 0.3333, 0.468], ["Ga", 0.1667, 0.6667, 0.4268], ["Ga", 0.3333, 1.0, 0.4268], ["Ga", 0.1667, 0.1667, 0.4268], ["Ga", 0.3333, 0.5, 0.4268], ["Ga", 0.5, 0.8333, 0.4268], ["Ga", 0.5, 0.3333, 0.4268], ["Ga", 0.6667, 0.6667, 0.4268], ["Ga", 0.8333, 1.0, 0.4268], ["Ga", 0.6667, 0.1667, 0.4268], ["Ga", 0.8333, 0.5, 0.4268], ["Ga", 0.0, 0.8333, 0.4268], ["Ga", 1.0, 0.3333, 0.4268], ["N", 0.0, 0.5, 0.4133], ["N", 0.1667, 0.8333, 0.4133], ["N", 0.0, 0.0, 0.4133], ["N", 0.1667, 0.3333, 0.4133], ["N", 0.3333, 0.6667, 0.4133], ["N", 0.3333, 0.1667, 0.4133], ["N", 0.5, 0.5, 0.4133], ["N", 0.6667, 0.8333, 0.4133], ["N", 0.5, 0.0, 0.4133], ["N", 0.6667, 0.3333, 0.4133], ["N", 0.8333, 0.6667, 0.4133], ["N", 0.8333, 0.1667, 0.4133], ["Ga", 0.0, 0.5, 0.3721], ["Ga", 0.1667, 0.8333, 0.3721], ["Ga", 0.0, 0.0, 0.3721], ["Ga", 0.1667, 0.3333, 0.3721], ["Ga", 0.3333, 0.6667, 0.3721], ["Ga", 0.3333, 0.1667, 0.3721], ["Ga", 0.5, 0.5, 0.3721], ["Ga", 0.6667, 0.8333, 0.3721], ["Ga", 0.5, 0.0, 0.3721], ["Ga", 0.6667, 0.3333, 0.3721], ["Ga", 0.8333, 0.6667, 0.3721], ["Ga", 0.8333, 0.1667, 0.3721], ["N", 0.1667, 0.6667, 0.3586], ["N", 0.3333, 1.0, 0.3586], ["N", 0.1667, 0.1667, 0.3586], ["N", 0.3333, 0.5, 0.3586], ["N", 0.5, 0.8333, 0.3586], ["N", 0.5, 0.3333, 0.3586], ["N", 0.6667, 0.6667, 0.3586], ["N", 0.8333, 1.0, 0.3586], ["N", 0.6667, 0.1667, 0.3586], ["N", 0.8333, 0.5, 0.3586], ["N", 0.0, 0.8333, 0.3586], ["N", 1.0, 0.3333, 0.3586], ["H", 0.3333, 1.0, 0.3371], ["H", 0.1667, 0.1667, 0.3371], ["H", 0.3333, 0.5, 0.3371], ["H", 0.5, 0.8333, 0.3371], ["H", 0.6667, 0.6667, 0.3371], ["H", 0.6667, 0.1667, 0.3371], ["H", 0.8333, 0.5, 0.3371], ["H", 0.0, 0.8333, 0.3371], ["H", 1.0, 0.3333, 0.3371], ["Ga", 0.0029, 0.5004, 0.9987], ["Ga", 0.1756, 0.8323, 0.9995], ["Ga", 0.0073, 0.0011, 0.9995], ["Ga", 0.1646, 0.3301, 0.0019], ["Ga", 0.3411, 0.6635, 0.0016], ["Ga", 0.3358, 0.1707, 0.0017], ["Ga", 0.5154, 0.4945, 0.9973], ["Ga", 0.6692, 0.8538, 0.9988], ["Ga", 0.5193, 0.007, 0.0002], ["Ga", 0.6663, 0.3257, 0.0003], ["Ga", 0.8397, 0.6732, 0.9931], ["Ga", 0.8207, 0.1526, 0.0023], ["N", 0.1716, 0.6629, 0.014], ["N", 0.3429, 0.0028, 0.0114], ["N", 0.1655, 0.1656, 0.0154], ["N", 0.3409, 0.4943, 0.0113], ["N", 0.4986, 0.8305, 0.0148], ["N", 0.5041, 0.3317, 0.0151], ["N", 0.6723, 0.6776, 0.0092], ["N", 0.8421, 0.9982, 0.0144], ["N", 0.6713, 0.1715, 0.0179], ["N", 0.8353, 0.5042, 0.0103], ["N", 0.0068, 0.8327, 0.0119], ["N", 0.9944, 0.3282, 0.0127], ["Ga", 0.1669, 0.6661, 0.0547], ["Ga", 0.335, 0.0003, 0.0538], ["Ga", 0.1657, 0.1658, 0.0555], ["Ga", 0.3354, 0.499, 0.0541], ["Ga", 0.5004, 0.8334, 0.0552], ["Ga", 0.5009, 0.3335, 0.0551], ["Ga", 0.6685, 0.6689, 0.0524], ["Ga", 0.8346, 0.9994, 0.0551], ["Ga", 0.6669, 0.1678, 0.0568], ["Ga", 0.8334, 0.5012, 0.0529], ["Ga", 0.0002, 0.8325, 0.0534], ["Ga", 0.9984, 0.3329, 0.0544], ["N", 0.0, 0.5, 0.0682], ["N", 0.1667, 0.8333, 0.0682], ["N", 0.0, 0.0, 0.0682], ["N", 0.1667, 0.3333, 0.0682], ["N", 0.3333, 0.6667, 0.0682], ["N", 0.3333, 0.1667, 0.0682], ["N", 0.5, 0.5, 0.0682], ["N", 0.6667, 0.8333, 0.0682], ["N", 0.5, 0.0, 0.0682], ["N", 0.6667, 0.3333, 0.0682], ["N", 0.8333, 0.6667, 0.0682], ["N", 0.8333, 0.1667, 0.0682], ["Ga", 0.0, 0.5, 0.1094], ["Ga", 0.1667, 0.8333, 0.1094], ["Ga", 0.0, 0.0, 0.1094], ["Ga", 0.1667, 0.3333, 0.1094], ["Ga", 0.3333, 0.6667, 0.1094], ["Ga", 0.3333, 0.1667, 0.1094], ["Ga", 0.5, 0.5, 0.1094], ["Ga", 0.6667, 0.8333, 0.1094], ["Ga", 0.5, 0.0, 0.1094], ["Ga", 0.6667, 0.3333, 0.1094], ["Ga", 0.8333, 0.6667, 0.1094], ["Ga", 0.8333, 0.1667, 0.1094], ["N", 0.1667, 0.6667, 0.1229], ["N", 0.3333, 1.0, 0.1229], ["N", 0.1667, 0.1667, 0.1229], ["N", 0.3333, 0.5, 0.1229], ["N", 0.5, 0.8333, 0.1229], ["N", 0.5, 0.3333, 0.1229], ["N", 0.6667, 0.6667, 0.1229], ["N", 0.8333, 1.0, 0.1229], ["N", 0.6667, 0.1667, 0.1229], ["N", 0.8333, 0.5, 0.1229], ["N", 0.0, 0.8333, 0.1229], ["N", 1.0, 0.3333, 0.1229], ["Ga", 0.1667, 0.6667, 0.1641], ["Ga", 0.3333, 1.0, 0.1641], ["Ga", 0.1667, 0.1667, 0.1641], ["Ga", 0.3333, 0.5, 0.1641], ["Ga", 0.5, 0.8333, 0.1641], ["Ga", 0.5, 0.3333, 0.1641], ["Ga", 0.6667, 0.6667, 0.1641], ["Ga", 0.8333, 1.0, 0.1641], ["Ga", 0.6667, 0.1667, 0.1641], ["Ga", 0.8333, 0.5, 0.1641], ["Ga", 0.0, 0.8333, 0.1641], ["Ga", 1.0, 0.3333, 0.1641], ["N", 0.0, 0.5, 0.1776], ["N", 0.1667, 0.8333, 0.1776], ["N", 0.0, 0.0, 0.1776], ["N", 0.1667, 0.3333, 0.1776], ["N", 0.3333, 0.6667, 0.1776], ["N", 0.3333, 0.1667, 0.1776], ["N", 0.5, 0.5, 0.1776], ["N", 0.6667, 0.8333, 0.1776], ["N", 0.5, 0.0, 0.1776], ["N", 0.6667, 0.3333, 0.1776], ["N", 0.8333, 0.6667, 0.1776], ["N", 0.8333, 0.1667, 0.1776], ["Ga", 0.0, 0.5, 0.2188], ["Ga", 0.1667, 0.8333, 0.2188], ["Ga", 0.0, 0.0, 0.2188], ["Ga", 0.1667, 0.3333, 0.2188], ["Ga", 0.3333, 0.6667, 0.2188], ["Ga", 0.3333, 0.1667, 0.2188], ["Ga", 0.5, 0.5, 0.2188], ["Ga", 0.6667, 0.8333, 0.2188], ["Ga", 0.5, 0.0, 0.2188], ["Ga", 0.6667, 0.3333, 0.2188], ["Ga", 0.8333, 0.6667, 0.2188], ["Ga", 0.8333, 0.1667, 0.2188], ["N", 0.1667, 0.6667, 0.2323], ["N", 0.3333, 1.0, 0.2323], ["N", 0.1667, 0.1667, 0.2323], ["N", 0.3333, 0.5, 0.2323], ["N", 0.5, 0.8333, 0.2323], ["N", 0.5, 0.3333, 0.2323], ["N", 0.6667, 0.6667, 0.2323], ["N", 0.8333, 1.0, 0.2323], ["N", 0.6667, 0.1667, 0.2323], ["N", 0.8333, 0.5, 0.2323], ["N", 0.0, 0.8333, 0.2323], ["N", 1.0, 0.3333, 0.2323], ["H", 0.3333, 1.0, 0.2537], ["H", 0.1667, 0.1667, 0.2537], ["H", 0.3333, 0.5, 0.2537], ["H", 0.5, 0.8333, 0.2537], ["H", 0.6667, 0.6667, 0.2537], ["H", 0.6667, 0.1667, 0.2537], ["H", 0.8333, 0.5, 0.2537], ["H", 0.0, 0.8333, 0.2537], ["H", 1.0, 0.3333, 0.2537], ["Si", 0.604, 0.3585, 0.9436], ["N", 0.9328, 0.8964, 0.8612], ["O", 0.0767, 0.3947, 0.9111], ["O", 0.3897, 0.8655, 0.7624], ["Si", 0.488, 0.4011, 0.7902], ["Si", 0.1496, 0.4905, 0.6458], ["O", 0.2422, 0.6752, 0.9173], ["N", 0.641, 0.6835, 0.8747], ["Al", 0.741, 0.0487, 0.7698], ["O", 0.9657, 0.2752, 0.8562], ["Al", 0.7946, 0.7115, 0.8546], ["O", 0.1813, 0.1315, 0.8503], ["Si", 0.027, 0.3659, 0.9433], ["O", 0.4404, 0.5138, 0.7834], ["O", 0.2518, 0.0287, 0.7666], ["O", 0.4473, 0.5615, 0.8359], ["O", 0.4322, 0.9541, 0.817], ["N", 0.9753, 0.7953, 0.7643], ["O", 0.9936, 0.8737, 0.667], ["N", 0.8859, 0.7246, 0.9537], ["Si", 0.587, 0.9699, 0.8971], ["Si", 0.1689, 0.1847, 0.9496], ["Al", 0.8993, 0.6762, 0.6633], ["Si", 0.6959, 0.146, 0.9499], ["O", 0.6917, 0.6888, 0.6745], ["O", 0.1185, 0.4617, 0.6797], ["O", 0.6089, 0.3212, 0.7143], ["N", 0.4101, 0.3809, 0.8752], ["O", 0.4883, 0.9676, 0.8722], ["O", 0.3496, 0.265, 0.8076], ["O", 0.7404, 0.4399, 0.9232], ["N", 0.6653, 0.0155, 0.9734], ["N", 0.8879, 0.4619, 0.8352], ["N", 0.1299, 0.4451, 0.8095], ["N", 0.8233, 0.3177, 0.6787], ["Si", 0.2813, 0.1836, 0.7749], ["N", 0.049, 0.9826, 0.7276], ["O", 0.3588, 0.5947, 0.8845], ["Si", 0.0094, 0.4153, 0.84], ["O", 0.3465, 0.6708, 0.9611], ["Si", 0.1623, 0.61, 0.7931], ["O", 0.2641, 0.0091, 0.6764], ["N", 0.2805, 0.658, 0.6329], ["N", 0.1386, 0.2023, 0.7697], ["O", 0.9904, 0.0353, 0.6269], ["O", 0.1165, 0.1377, 0.6756], ["Al", 0.1832, 0.5417, 0.8918], ["O", 0.5525, 0.9149, 0.6646], ["N", 0.8516, 0.6667, 0.8205], ["O", 0.6866, 0.1175, 0.8359], ["O", 0.883, 0.675, 0.8876], ["Si", 0.771, 0.3865, 0.7045], ["O", 0.8333, 0.9945, 0.6716], ["O", 0.3746, 0.2824, 0.6592], ["N", 0.6272, 0.2429, 0.9632], ["O", 0.4745, 0.2899, 0.922], ["O", 0.6772, 0.1573, 0.7572], ["Si", 0.0372, 0.0169, 0.8372], ["O", 0.4727, 0.1712, 0.8466], ["O", 0.982, 0.4384, 0.631], ["O", 0.3307, 0.2189, 0.7118], ["N", 0.5213, 0.5333, 0.6278], ["Al", 0.0422, 0.246, 0.7958], ["O", 0.7658, 0.7377, 0.7271], ["N", 0.6489, 0.8167, 0.6303], ["O", 0.2005, 0.8079, 0.9617], ["Si", 0.6974, 0.8264, 0.8963], ["O", 0.3549, 0.6905, 0.721], ["Si", 0.1994, 0.6711, 0.9508], ["Al", 0.4091, 0.6553, 0.9245], ["Al", 0.8324, 0.6135, 0.9232], ["O", 0.1676, 0.606, 0.7592], ["Al", 0.8265, 0.1083, 0.8499], ["N", 0.5206, 0.5053, 0.7159], ["N", 0.0289, 0.0275, 0.9589], ["O", 0.7938, 0.5527, 0.694], ["Si", 0.6689, 0.6705, 0.6395], ["Si", 0.4664, 0.5528, 0.8688], ["N", 0.4449, 0.3014, 0.7605], ["Si", 0.1476, 0.875, 0.659], ["Si", 0.8148, 0.3114, 0.761], ["N", 0.0985, 0.7041, 0.8065], ["O", 0.3395, 0.6943, 0.8016], ["O", 0.8107, 0.431, 0.7809], ["O", 0.0649, 0.9377, 0.8113], ["Si", 0.8895, 0.8653, 0.7447], ["O", 0.1207, 0.8045, 0.8644], ["O", 0.8953, 0.2374, 0.7797], ["Si", 0.8126, 0.2979, 0.6437], ["Si", 0.9549, 0.8849, 0.9384], ["Al", 0.3673, 0.4293, 0.6481], ["O", 0.4092, 0.5862, 0.672], ["O", 0.1252, 0.3068, 0.9605], ["Si", 0.7894, 0.4879, 0.8114], ["Al", 0.9795, 0.3444, 0.7021], ["Si", 0.131, 0.9106, 0.7461], ["O", 0.6197, 0.4328, 0.8099], ["N", 0.8576, 0.996, 0.7537], ["Al", 0.3428, 0.538, 0.8089], ["O", 0.6134, 0.9072, 0.789], ["Al", 0.0349, 0.6534, 0.8439], ["Al", 0.3614, 0.2379, 0.8489], ["O", 0.3081, 0.2223, 0.9668], ["O", 0.193, 0.8229, 0.7292], ["Si", 0.4778, 0.3365, 0.7257], ["N", 0.5582, 0.8214, 0.913], ["O", 0.1896, 0.9085, 0.6265], ["N", 0.8153, 0.6676, 0.6301], ["N", 0.7779, 0.1347, 0.6316], ["Si", 0.2775, 0.7473, 0.7413], ["O", 0.8241, 0.8659, 0.9177], ["O", 0.7072, 0.3379, 0.6286], ["O", 0.9507, 0.095, 0.8229], ["N", 0.8828, 0.3908, 0.7296], ["O", 0.6018, 0.4746, 0.9648], ["Si", 0.0252, 0.1196, 0.7409], ["Si", 0.7071, 0.9762, 0.6501], ["Si", 0.3778, 0.3511, 0.9108], ["O", 0.8685, 0.2396, 0.9473], ["Al", 0.451, 0.7416, 0.6508], ["Si", 0.981, 0.0156, 0.6601], ["O", 0.0245, 0.2334, 0.7199], ["Si", 0.4543, 0.8662, 0.7929], ["O", 0.1158, 0.5553, 0.8594], ["N", 0.0553, 0.5154, 0.9595], ["O", 0.7356, 0.9841, 0.8791], ["Si", 0.5223, 0.0596, 0.843], ["Si", 0.6867, 0.6158, 0.7044], ["Si", 0.2728, 0.161, 0.6802], ["Al", 0.4108, 0.5839, 0.7079], ["O", 0.0713, 0.9051, 0.9136], ["O", 0.2145, 0.2265, 0.917], ["O", 0.4131, 0.4968, 0.9269], ["O", 0.0735, 0.71, 0.6662], ["N", 0.1957, 0.3764, 0.6321], ["Si", 0.0217, 0.8407, 0.8828], ["O", 0.6368, 0.1015, 0.9176], ["Si", 0.9956, 0.7783, 0.7994]]}, "structure_after_r2scan": {"lattice_angstrom": [[9.567, 5.524, 0.0], [-9.567, 5.524, 0.0], [0.0, 0.0, 47.484]], "sites_fractional": [["Ga", 0.9926, 0.4896, 0.591], ["Ga", 0.1623, 0.832, 0.5917], ["Ga", 0.9957, 0.9971, 0.5908], ["Ga", 0.1672, 0.3353, 0.5944], ["Ga", 0.3194, 0.6577, 0.5941], ["Ga", 0.3311, 0.165, 0.5854], ["Ga", 0.5001, 0.5047, 0.5901], ["Ga", 0.6622, 0.8278, 0.5905], ["Ga", 0.5006, 0.9991, 0.5842], ["Ga", 0.668, 0.3338, 0.5916], ["Ga", 0.8329, 0.6646, 0.5918], ["Ga", 0.8268, 0.1555, 0.5929], ["N", 0.157, 0.6628, 0.5783], ["N", 0.3321, 0.9978, 0.5767], ["N", 0.1654, 0.1672, 0.5781], ["N", 0.3303, 0.5005, 0.5769], ["N", 0.4913, 0.8268, 0.5782], ["N", 0.5001, 0.3319, 0.5781], ["N", 0.6688, 0.6673, 0.5759], ["N", 0.8276, 0.995, 0.577], ["N", 0.6658, 0.1664, 0.5766], ["N", 0.8329, 0.4984, 0.5773], ["N", 0.9989, 0.8333, 0.5774], ["N", 0.995, 0.3239, 0.5784], ["Ga", 0.1653, 0.6656, 0.537], ["Ga", 0.3319, 0.9986, 0.5348], ["Ga", 0.1648, 0.1678, 0.5363], ["Ga", 0.3324, 0.5001, 0.5368], ["Ga", 0.4985, 0.8297, 0.5361], ["Ga", 0.5019, 0.3351, 0.536], ["Ga", 0.6677, 0.6671, 0.5359], ["Ga", 0.8323, 0.9997, 0.5364], ["Ga", 0.6689, 0.1687, 0.5356], ["Ga", 0.8344, 0.501, 0.5365], ["Ga", 0.999, 0.8329, 0.5366], ["Ga", 0.9998, 0.3318, 0.5372], ["N", 0.0, 0.5, 0.5227], ["N", 0.1667, 0.8333, 0.5227], ["N", 0.0, 0.0, 0.5227], ["N", 0.1667, 0.3333, 0.5227], ["N", 0.3333, 0.6667, 0.5227], ["N", 0.3333, 0.1667, 0.5227], ["N", 0.5, 0.5, 0.5227], ["N", 0.6667, 0.8333, 0.5227], ["N", 0.5, 0.0, 0.5227], ["N", 0.6667, 0.3333, 0.5227], ["N", 0.8333, 0.6667, 0.5227], ["N", 0.8333, 0.1667, 0.5227], ["Ga", 0.0, 0.5, 0.4815], ["Ga", 0.1667, 0.8333, 0.4815], ["Ga", 0.0, 0.0, 0.4815], ["Ga", 0.1667, 0.3333, 0.4815], ["Ga", 0.3333, 0.6667, 0.4815], ["Ga", 0.3333, 0.1667, 0.4815], ["Ga", 0.5, 0.5, 0.4815], ["Ga", 0.6667, 0.8333, 0.4815], ["Ga", 0.5, 0.0, 0.4815], ["Ga", 0.6667, 0.3333, 0.4815], ["Ga", 0.8333, 0.6667, 0.4815], ["Ga", 0.8333, 0.1667, 0.4815], ["N", 0.1667, 0.6667, 0.468], ["N", 0.3333, 1.0, 0.468], ["N", 0.1667, 0.1667, 0.468], ["N", 0.3333, 0.5, 0.468], ["N", 0.5, 0.8333, 0.468], ["N", 0.5, 0.3333, 0.468], ["N", 0.6667, 0.6667, 0.468], ["N", 0.8333, 1.0, 0.468], ["N", 0.6667, 0.1667, 0.468], ["N", 0.8333, 0.5, 0.468], ["N", 0.0, 0.8333, 0.468], ["N", 1.0, 0.3333, 0.468], ["Ga", 0.1667, 0.6667, 0.4268], ["Ga", 0.3333, 1.0, 0.4268], ["Ga", 0.1667, 0.1667, 0.4268], ["Ga", 0.3333, 0.5, 0.4268], ["Ga", 0.5, 0.8333, 0.4268], ["Ga", 0.5, 0.3333, 0.4268], ["Ga", 0.6667, 0.6667, 0.4268], ["Ga", 0.8333, 1.0, 0.4268], ["Ga", 0.6667, 0.1667, 0.4268], ["Ga", 0.8333, 0.5, 0.4268], ["Ga", 0.0, 0.8333, 0.4268], ["Ga", 1.0, 0.3333, 0.4268], ["N", 0.0, 0.5, 0.4133], ["N", 0.1667, 0.8333, 0.4133], ["N", 0.0, 0.0, 0.4133], ["N", 0.1667, 0.3333, 0.4133], ["N", 0.3333, 0.6667, 0.4133], ["N", 0.3333, 0.1667, 0.4133], ["N", 0.5, 0.5, 0.4133], ["N", 0.6667, 0.8333, 0.4133], ["N", 0.5, 0.0, 0.4133], ["N", 0.6667, 0.3333, 0.4133], ["N", 0.8333, 0.6667, 0.4133], ["N", 0.8333, 0.1667, 0.4133], ["Ga", 0.0, 0.5, 0.3721], ["Ga", 0.1667, 0.8333, 0.3721], ["Ga", 0.0, 0.0, 0.3721], ["Ga", 0.1667, 0.3333, 0.3721], ["Ga", 0.3333, 0.6667, 0.3721], ["Ga", 0.3333, 0.1667, 0.3721], ["Ga", 0.5, 0.5, 0.3721], ["Ga", 0.6667, 0.8333, 0.3721], ["Ga", 0.5, 0.0, 0.3721], ["Ga", 0.6667, 0.3333, 0.3721], ["Ga", 0.8333, 0.6667, 0.3721], ["Ga", 0.8333, 0.1667, 0.3721], ["N", 0.1667, 0.6667, 0.3586], ["N", 0.3333, 1.0, 0.3586], ["N", 0.1667, 0.1667, 0.3586], ["N", 0.3333, 0.5, 0.3586], ["N", 0.5, 0.8333, 0.3586], ["N", 0.5, 0.3333, 0.3586], ["N", 0.6667, 0.6667, 0.3586], ["N", 0.8333, 1.0, 0.3586], ["N", 0.6667, 0.1667, 0.3586], ["N", 0.8333, 0.5, 0.3586], ["N", 0.0, 0.8333, 0.3586], ["N", 1.0, 0.3333, 0.3586], ["H", 0.3333, 1.0, 0.3371], ["H", 0.1667, 0.1667, 0.3371], ["H", 0.3333, 0.5, 0.3371], ["H", 0.5, 0.8333, 0.3371], ["H", 0.6667, 0.6667, 0.3371], ["H", 0.6667, 0.1667, 0.3371], ["H", 0.8333, 0.5, 0.3371], ["H", 0.0, 0.8333, 0.3371], ["H", 1.0, 0.3333, 0.3371], ["Ga", 0.0032, 0.5018, 0.9992], ["Ga", 0.1748, 0.8336, 0.9998], ["Ga", 0.0073, 0.0027, 0.9997], ["Ga", 0.1649, 0.3314, 0.0021], ["Ga", 0.3409, 0.6653, 0.0017], ["Ga", 0.3358, 0.1722, 0.0019], ["Ga", 0.5155, 0.496, 0.9975], ["Ga", 0.6691, 0.8547, 0.9989], ["Ga", 0.5191, 0.0082, 0.0003], ["Ga", 0.6662, 0.3271, 0.0004], ["Ga", 0.8393, 0.675, 0.9933], ["Ga", 0.8209, 0.1541, 0.0021], ["N", 0.172, 0.6648, 0.0142], ["N", 0.3428, 0.0042, 0.0115], ["N", 0.1656, 0.1672, 0.0156], ["N", 0.341, 0.496, 0.0113], ["N", 0.4989, 0.832, 0.0149], ["N", 0.5043, 0.3331, 0.0151], ["N", 0.6722, 0.6787, 0.0094], ["N", 0.842, 0.9998, 0.0145], ["N", 0.6715, 0.1727, 0.018], ["N", 0.8354, 0.5057, 0.0104], ["N", 0.0067, 0.8343, 0.012], ["N", 0.995, 0.3294, 0.0129], ["Ga", 0.167, 0.6664, 0.0548], ["Ga", 0.3352, 0.0006, 0.0538], ["Ga", 0.1657, 0.1659, 0.0556], ["Ga", 0.3355, 0.4993, 0.054], ["Ga", 0.5003, 0.8334, 0.0553], ["Ga", 0.5009, 0.3336, 0.0551], ["Ga", 0.6685, 0.6691, 0.0525], ["Ga", 0.8347, 0.9997, 0.0551], ["Ga", 0.6669, 0.1678, 0.0568], ["Ga", 0.8334, 0.5015, 0.0529], ["Ga", 0.0, 0.8327, 0.0535], ["Ga", 0.9983, 0.3328, 0.0544], ["N", 0.0, 0.5, 0.0682], ["N", 0.1667, 0.8333, 0.0682], ["N", 0.0, 0.0, 0.0682], ["N", 0.1667, 0.3333, 0.0682], ["N", 0.3333, 0.6667, 0.0682], ["N", 0.3333, 0.1667, 0.0682], ["N", 0.5, 0.5, 0.0682], ["N", 0.6667, 0.8333, 0.0682], ["N", 0.5, 0.0, 0.0682], ["N", 0.6667, 0.3333, 0.0682], ["N", 0.8333, 0.6667, 0.0682], ["N", 0.8333, 0.1667, 0.0682], ["Ga", 0.0, 0.5, 0.1094], ["Ga", 0.1667, 0.8333, 0.1094], ["Ga", 0.0, 0.0, 0.1094], ["Ga", 0.1667, 0.3333, 0.1094], ["Ga", 0.3333, 0.6667, 0.1094], ["Ga", 0.3333, 0.1667, 0.1094], ["Ga", 0.5, 0.5, 0.1094], ["Ga", 0.6667, 0.8333, 0.1094], ["Ga", 0.5, 0.0, 0.1094], ["Ga", 0.6667, 0.3333, 0.1094], ["Ga", 0.8333, 0.6667, 0.1094], ["Ga", 0.8333, 0.1667, 0.1094], ["N", 0.1667, 0.6667, 0.1229], ["N", 0.3333, 1.0, 0.1229], ["N", 0.1667, 0.1667, 0.1229], ["N", 0.3333, 0.5, 0.1229], ["N", 0.5, 0.8333, 0.1229], ["N", 0.5, 0.3333, 0.1229], ["N", 0.6667, 0.6667, 0.1229], ["N", 0.8333, 1.0, 0.1229], ["N", 0.6667, 0.1667, 0.1229], ["N", 0.8333, 0.5, 0.1229], ["N", 0.0, 0.8333, 0.1229], ["N", 1.0, 0.3333, 0.1229], ["Ga", 0.1667, 0.6667, 0.1641], ["Ga", 0.3333, 1.0, 0.1641], ["Ga", 0.1667, 0.1667, 0.1641], ["Ga", 0.3333, 0.5, 0.1641], ["Ga", 0.5, 0.8333, 0.1641], ["Ga", 0.5, 0.3333, 0.1641], ["Ga", 0.6667, 0.6667, 0.1641], ["Ga", 0.8333, 1.0, 0.1641], ["Ga", 0.6667, 0.1667, 0.1641], ["Ga", 0.8333, 0.5, 0.1641], ["Ga", 0.0, 0.8333, 0.1641], ["Ga", 1.0, 0.3333, 0.1641], ["N", 0.0, 0.5, 0.1776], ["N", 0.1667, 0.8333, 0.1776], ["N", 0.0, 0.0, 0.1776], ["N", 0.1667, 0.3333, 0.1776], ["N", 0.3333, 0.6667, 0.1776], ["N", 0.3333, 0.1667, 0.1776], ["N", 0.5, 0.5, 0.1776], ["N", 0.6667, 0.8333, 0.1776], ["N", 0.5, 0.0, 0.1776], ["N", 0.6667, 0.3333, 0.1776], ["N", 0.8333, 0.6667, 0.1776], ["N", 0.8333, 0.1667, 0.1776], ["Ga", 0.0, 0.5, 0.2188], ["Ga", 0.1667, 0.8333, 0.2188], ["Ga", 0.0, 0.0, 0.2188], ["Ga", 0.1667, 0.3333, 0.2188], ["Ga", 0.3333, 0.6667, 0.2188], ["Ga", 0.3333, 0.1667, 0.2188], ["Ga", 0.5, 0.5, 0.2188], ["Ga", 0.6667, 0.8333, 0.2188], ["Ga", 0.5, 0.0, 0.2188], ["Ga", 0.6667, 0.3333, 0.2188], ["Ga", 0.8333, 0.6667, 0.2188], ["Ga", 0.8333, 0.1667, 0.2188], ["N", 0.1667, 0.6667, 0.2323], ["N", 0.3333, 1.0, 0.2323], ["N", 0.1667, 0.1667, 0.2323], ["N", 0.3333, 0.5, 0.2323], ["N", 0.5, 0.8333, 0.2323], ["N", 0.5, 0.3333, 0.2323], ["N", 0.6667, 0.6667, 0.2323], ["N", 0.8333, 1.0, 0.2323], ["N", 0.6667, 0.1667, 0.2323], ["N", 0.8333, 0.5, 0.2323], ["N", 0.0, 0.8333, 0.2323], ["N", 1.0, 0.3333, 0.2323], ["H", 0.3333, 1.0, 0.2537], ["H", 0.1667, 0.1667, 0.2537], ["H", 0.3333, 0.5, 0.2537], ["H", 0.5, 0.8333, 0.2537], ["H", 0.6667, 0.6667, 0.2537], ["H", 0.6667, 0.1667, 0.2537], ["H", 0.8333, 0.5, 0.2537], ["H", 0.0, 0.8333, 0.2537], ["H", 1.0, 0.3333, 0.2537], ["Si", 0.6044, 0.3606, 0.9436], ["N", 0.9286, 0.8995, 0.8618], ["O", 0.0755, 0.3968, 0.9114], ["O", 0.3887, 0.8672, 0.763], ["Si", 0.4842, 0.4029, 0.7906], ["Si", 0.1495, 0.4911, 0.6462], ["O", 0.2384, 0.6766, 0.9176], ["N", 0.6385, 0.6862, 0.8755], ["Al", 0.7377, 0.0495, 0.7703], ["O", 0.9613, 0.2781, 0.8572], ["Al", 0.7908, 0.7142, 0.8549], ["O", 0.1771, 0.1331, 0.8507], ["Si", 0.0272, 0.368, 0.9436], ["O", 0.4374, 0.5164, 0.7837], ["O", 0.248, 0.0301, 0.7674], ["O", 0.4446, 0.5653, 0.8363], ["O", 0.4289, 0.9566, 0.8177], ["N", 0.972, 0.7968, 0.7647], ["O", 0.9916, 0.8738, 0.6678], ["N", 0.8826, 0.7279, 0.9538], ["Si", 0.585, 0.9742, 0.8973], ["Si", 0.169, 0.1867, 0.9497], ["Al", 0.8951, 0.6763, 0.6644], ["Si", 0.6958, 0.1479, 0.9501], ["O", 0.6949, 0.6882, 0.6748], ["O", 0.1188, 0.463, 0.6801], ["O", 0.6062, 0.3199, 0.7149], ["N", 0.4077, 0.3845, 0.8754], ["O", 0.4838, 0.9721, 0.8729], ["O", 0.3457, 0.268, 0.808], ["O", 0.7417, 0.4417, 0.9235], ["N", 0.6646, 0.0172, 0.9736], ["N", 0.8841, 0.4649, 0.8357], ["N", 0.1272, 0.448, 0.8102], ["N", 0.8229, 0.3201, 0.6792], ["Si", 0.2777, 0.1855, 0.7753], ["N", 0.0461, 0.9846, 0.7282], ["O", 0.3567, 0.5978, 0.885], ["Si", 0.0044, 0.4174, 0.8405], ["O", 0.3463, 0.6756, 0.9613], ["Si", 0.1602, 0.6134, 0.7938], ["O", 0.2621, 0.0076, 0.6769], ["N", 0.2812, 0.6584, 0.6333], ["N", 0.1353, 0.2043, 0.7703], ["O", 0.9875, 0.0327, 0.6274], ["O", 0.1151, 0.1369, 0.6761], ["Al", 0.1809, 0.5438, 0.8919], ["O", 0.5525, 0.9132, 0.6655], ["N", 0.8486, 0.6686, 0.8211], ["O", 0.6829, 0.122, 0.8368], ["O", 0.8791, 0.678, 0.8882], ["Si", 0.7686, 0.3858, 0.7052], ["O", 0.8321, 0.9943, 0.6723], ["O", 0.3734, 0.2812, 0.6598], ["N", 0.6267, 0.2447, 0.9634], ["O", 0.4745, 0.2942, 0.9221], ["O", 0.6723, 0.1574, 0.7582], ["Si", 0.0327, 0.0189, 0.8375], ["O", 0.4681, 0.1745, 0.847], ["O", 0.9816, 0.438, 0.6314], ["O", 0.3279, 0.2178, 0.7124], ["N", 0.5206, 0.5317, 0.6283], ["Al", 0.0402, 0.2502, 0.7961], ["O", 0.762, 0.7381, 0.7277], ["N", 0.647, 0.8153, 0.631], ["O", 0.1971, 0.8089, 0.9621], ["Si", 0.6948, 0.8307, 0.8966], ["O", 0.3532, 0.6922, 0.7212], ["Si", 0.1979, 0.6733, 0.9511], ["Al", 0.407, 0.6588, 0.9244], ["Al", 0.8296, 0.6153, 0.9236], ["O", 0.1672, 0.6095, 0.7599], ["Al", 0.8231, 0.1117, 0.85], ["N", 0.518, 0.5051, 0.7165], ["N", 0.0289, 0.0301, 0.9592], ["O", 0.7927, 0.5528, 0.6953], ["Si", 0.6685, 0.6689, 0.6398], ["Si", 0.4648, 0.5565, 0.8691], ["N", 0.4423, 0.3019, 0.7611], ["Si", 0.1447, 0.8735, 0.6596], ["Si", 0.8104, 0.3113, 0.7617], ["N", 0.0962, 0.7074, 0.807], ["O", 0.3374, 0.6978, 0.8026], ["O", 0.8044, 0.43, 0.7815], ["O", 0.0586, 0.9382, 0.8119], ["Si", 0.8867, 0.8671, 0.745], ["O", 0.117, 0.8066, 0.8649], ["O", 0.8915, 0.2386, 0.7804], ["Si", 0.812, 0.2987, 0.6442], ["Si", 0.9522, 0.8883, 0.9385], ["Al", 0.3665, 0.4284, 0.6487], ["O", 0.4105, 0.5864, 0.6724], ["O", 0.1249, 0.3085, 0.9608], ["Si", 0.7851, 0.4894, 0.8119], ["Al", 0.9791, 0.348, 0.7027], ["Si", 0.1281, 0.9124, 0.7467], ["O", 0.6157, 0.4363, 0.8105], ["N", 0.8543, 0.9978, 0.7539], ["Al", 0.3403, 0.5412, 0.8092], ["O", 0.6121, 0.9096, 0.7904], ["Al", 0.0308, 0.6563, 0.8442], ["Al", 0.3568, 0.2409, 0.8491], ["O", 0.3074, 0.2233, 0.967], ["O", 0.1913, 0.8252, 0.73], ["Si", 0.4753, 0.3359, 0.7262], ["N", 0.556, 0.8262, 0.9133], ["O", 0.187, 0.9058, 0.6271], ["N", 0.8153, 0.6667, 0.6306], ["N", 0.7769, 0.1345, 0.6323], ["Si", 0.2765, 0.7499, 0.7418], ["O", 0.8214, 0.8727, 0.9183], ["O", 0.7061, 0.3374, 0.6288], ["O", 0.9472, 0.0984, 0.8234], ["N", 0.8798, 0.3904, 0.7304], ["O", 0.6024, 0.4763, 0.965], ["Si", 0.0222, 0.1215, 0.7412], ["Si", 0.7064, 0.9761, 0.6507], ["Si", 0.3772, 0.3551, 0.9109], ["O", 0.869, 0.2418, 0.9482], ["Al", 0.4523, 0.7413, 0.6511], ["Si", 0.9794, 0.0154, 0.6606], ["O", 0.0236, 0.2368, 0.7205], ["Si", 0.4525, 0.8691, 0.7937], ["O", 0.1106, 0.5571, 0.86], ["N", 0.0557, 0.517, 0.9601], ["O", 0.7319, 0.9869, 0.8791], ["Si", 0.5182, 0.0632, 0.8435], ["Si", 0.6844, 0.6152, 0.7051], ["Si", 0.2711, 0.1598, 0.6808], ["Al", 0.4066, 0.5827, 0.7085], ["O", 0.0681, 0.9087, 0.9137], ["O", 0.2145, 0.2294, 0.9173], ["O", 0.4115, 0.5002, 0.9273], ["O", 0.0693, 0.7092, 0.6674], ["N", 0.195, 0.3762, 0.6327], ["Si", 0.0179, 0.8434, 0.8829], ["O", 0.6386, 0.1063, 0.9177], ["Si", 0.9919, 0.7793, 0.7997]]}, "definitions": "The barrier for holes is the channel's valence edge less the insulator's, and that for electrons is the insulator's conduction edge less the channel's. By our own rule, the glass's valence edge passes over one filled level for every 20 anions, which in oxides usually puts it 0.2 to 0.7 eV under the highest, and with nitrogen can put it further. Its conduction edge passes over up to as many empty levels that are spread over fewer than ten atoms.", "run_times": ["r²SCAN and HSE06 on the channel's crystal (4 atoms): 11 s on 16 vCPUs (Intel Xeon).", "melt, quench and vibrations of the glass with PET-MAD, 6 runs (123 atoms): 1,750 to 4,519 s each on 4 vCPUs (AMD EPYC, Intel Xeon).", "r²SCAN relaxation of the glass in the DFT code, 6 runs (123 atoms): 92 to 178 s each on 16 vCPUs (AMD EPYC, Intel Xeon).", "levels of the glass in the DFT code, once with HSE06 and twice with dielectric-dependent PBE0, 6 runs (123 atoms): 161 to 270 s each on 16 vCPUs (AMD EPYC, Intel Xeon).", "melt and quench of the insulator on the channel with PET-MAD, 10 runs (306 atoms): 695 to 3,487 s each on 16 vCPUs (AMD EPYC, Intel Xeon).", "r²SCAN relaxation of the stack in the DFT code, 10 runs (396 atoms): 318 to 1,191 s each on 16 vCPUs (AMD EPYC, Intel Xeon)."]}